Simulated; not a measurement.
{"formula": "VRhIr2", "space_group": "Ama2", "property": "Mössbauer parameters", "of": {"nucleus": "193Ir"}, "method": {"name": "r²SCAN", "program": "dft", "known_error": "These runs use's own PAW data, which differ from the ground state's."}, "notes": ["Spin–orbit coupling is left out, which can move the gradients at and beside Ir. In our tests it moved some heavy elements' by next to nothing, and Bi's in Bi₂Se₃ by over half."], "structure": {"cell": {"a": 4.312, "b": 9.385, "c": 5.399}, "sites": [["V", "4b", 0.25, 0.1676, 0], ["Rh", "4b", 0.25, 0.4171, 0.2517], ["Ir", "4b", 0.25, 0.1676, 0.5018], ["Ir", "4b", 0.25, 0.416, 0.7495]], "relaxed_in": "r²SCAN", "starting_structure": "a calculated one from the Open Quantum Materials Database"}, "values": {"sites": {"Ir1": {"isomer_shift_mm_per_s": 0.92, "quadrupole_splitting_mm_per_s": 1.46, "Vzz_1e21_V_per_m2": 8.68, "asymmetry": 0.75, "Vzz_axis": "at 77° to its shortest bond (to V)"}, "Ir2": {"isomer_shift_mm_per_s": 0.87, "quadrupole_splitting_mm_per_s": -1.44, "Vzz_1e21_V_per_m2": -8.64, "asymmetry": 0.7, "Vzz_axis": "along a"}}, "mean_isomer_shift_mm_per_s": 0.9}, "ground_state": {"method": "r²SCAN", "program": "dft", "energy_above_hull_meV_per_atom": 0, "magnetic_order": "none"}, "notes_on_the_results": {"notes": ["The parameters are for atoms at rest. Velocities are for the γ ray of 73 keV. The splitting has the sign of eQVzz, for the ground level's tabulated quadrupole moment Q of +751 mb (Stone, IAEA, INDC(NDS)-0833, 2021). A site's number counts its element's sites in the structure's order.", "By Löwdin's projections in the DFT code, Ir1's d orbitals hold 7.88 electrons, and dxy + dx²−y² − (dxz + dyz)/2 − dz² is −0.02, with z along the axis of Vzz; Ir2's d orbitals hold 7.87 electrons, and dxy + dx²−y² − (dxz + dyz)/2 − dz² is +0.01, with z along the axis of Vzz. These counts move charge from anions to cations, so they compare only between sites with like neighbours, and to about 0.03 electron. A positive imbalance makes Vzz more positive, but uneven p orbitals, which aren't counted, often outweigh it.", "The isomer shift is against Ir metal, from the density at the nucleus by a straight line that is fitted to the measured shifts of 7 sites. So few sites make the known error itself unsure, and five of them are complex ions, which we calculated in salts of our own choice."]}, "run_times": {"this_property": ["r²SCAN single point with electric field gradients (8 atoms, 3,510 k-points): 4.0 min on 4 vCPUs (Intel Xeon).", "r²SCAN single point with electric field gradients on a coarser k-mesh as a check (8 atoms, 1,728 k-points): 72 s on 4 vCPUs (Intel Xeon).", "r²SCAN single point (8 atoms, 864 k-points): 62 s on 4 vCPUs (AMD EPYC).", "Together these used 25 vCPU-minutes."]}}